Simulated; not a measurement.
{"formula": "BaAg3Te3", "space_group": "P6_3/m", "property": "relaxed structure and formation energy", "method": {"name": "r²SCAN+rVV10", "program": "dft", "known_error": "On compounds with a large volume per atom in our tests, it missed measured formation enthalpies by 0.06 eV per atom and volumes by 1.7% on average. Its competing phases and elements may have used any of our builds. Put on one zero, their energies agreed within 0.13 meV per atom in nine of ten, but about one magnetic run in fifty ended in another state."}, "notes": ["A learned potential took the relaxation's first steps, and DFT finished it. No distortion of lower symmetry was looked for, except any that an order of spins or orbitals brings, so the crystal may be unstable against one.", "The values with spin–orbit coupling rest on a further run, with no atom moved. All the others leave it out.", "The hull is built from a list of measured and predicted phases of these elements, in the same method. Most of those were relaxed by a learned potential and then loosely by DFT, which in a few left the potential's cell as it was.", "In our tests the cohesive energies of 22 transition metals missed by 0.4 eV per atom on average, and a compound carries its elements' errors in proportion.", "The states at the Fermi level are averaged over about 0.1 eV.", "The formation energy is relative to fcc Ag, bcc Ba and trigonal Te.", "Our list of phases has no other structure of this formula, so none was compared."], "structure": {"cell": {"a": 10.642, "c": 4.638}, "sites": [["Ag", "6h", 0.4301, 0.0428, 0.25], ["Ba", "2c", "1/3", "2/3", 0.25], ["Te", "6h", 0.3812, 0.2791, 0.25]], "relaxed_in": "r²SCAN+rVV10", "before_relaxation": {"source": "a calculated one from the Alexandria database", "space_group": "P6_3/m", "cell": {"a": 10.895, "c": 4.752}, "sites": [["Ag", "6h", 0.4194, 0.0493, 0.25], ["Ba", "2c", "1/3", "2/3", 0.25], ["Te", "6h", 0.3944, 0.2938, 0.25]]}}, "values": {"formation_energy_eV_per_atom": -0.574, "energy_above_hull_meV_per_atom": 103, "cohesive_energy_eV_per_atom": 3.32, "band_gap_eV": 0.0, "states_at_fermi_level_per_eV_per_atom": 0.6, "unenhanced_sommerfeld_coefficient_mJ_per_K2_per_mol_of_atoms": 1.41, "density_g_per_cm3": 6.16, "volume_Å3_per_atom": 32.49, "magnetic_order": "none", "formation_energy_with_spin_orbit_eV_per_atom": -0.577, "band_gap_with_spin_orbit_eV": 0.0, "states_at_fermi_level_with_spin_orbit_per_eV_per_atom": 0.5, "dimensions_of_bonding": 3, "is_polar": false, "nearest_neighbours_Å": {"Ag–Te": 2.8, "Ag–Ba": 3.6}, "neighbours": {"Ag": "4 Te (2 at 2.80, 1 at 2.81 and 1 at 2.83 Å), 2 Ag at 3.13 Å and 3 Ba (1 at 3.60 and 2 at 3.67 Å) [AgTe₄ tetrahedron, angles 100 to 118°]", "Ba": "9 Ag (3 at 3.60 and 6 at 3.67 Å) and 6 Te at 3.63 Å [BaTe₆ trigonal prism; 3 more Te at 4.40 Å]", "Te": "4 Ag (2 at 2.80, 1 at 2.81 and 1 at 2.83 Å) and 2 Ba at 3.63 Å"}, "lowest_mixture_of_other_formulas": [{"formula": "Ag2Te", "space_group": "P2_1/c", "share_of_atoms": 0.429, "formation_energy_eV_per_atom": -0.081, "structure_is_from": "the Materials Project"}, {"formula": "Ba3Ag2Te6", "space_group": "Imm2", "share_of_atoms": 0.393, "formation_energy_eV_per_atom": -1.217, "structure_is_from": "our own calculations"}, {"formula": "BaAg2Te2", "space_group": "Pnma", "share_of_atoms": 0.179, "formation_energy_eV_per_atom": -0.917, "structure_is_from": "the Materials Project"}], "energy_above_that_mixture_meV_per_atom": 103}, "notes_on_the_results": {"notes": ["Through its 4 Te, Ag shares edges with 2 Ag and 3 Ba, and corners with 8 Ag (Ag–Te–Ag 112 to 123°) and 2 Ba. Through its 6 Te, Ba shares faces with 2 Ba, edges with 9 Ag, and corners with 6 Ag.", "No lower state came from starting with parallel or opposed spins."]}, "run_times": {"relaxation_and_ground_state": ["The learned potential PET-MAD, first guess at the structure, which DFT may not use (14 atoms): 13 s on 4 vCPUs (Intel Xeon).", "r²SCAN+rVV10 single point, 10 runs: from 12 s (14 atoms, 128 k-points, light settings) to 3.1 min (14 atoms, 128 k-points, spin-polarised, light settings) on 4 vCPUs, summing to 10 min.", "r²SCAN+rVV10 single point (28 atoms, 64 k-points, spin-polarised, light settings): 4 s on one H100 GPU.", "r²SCAN+rVV10 relaxation (14 atoms, 128 k-points, 8 steps): 93 s on 4 vCPUs (Intel Xeon Platinum 8259CL).", "r²SCAN+rVV10 single point with band energies (14 atoms, 144 k-points, bands at 100 k-points): 41 s on 4 vCPUs (Intel Xeon 6975P-C).", "r²SCAN+rVV10 single point with density of states (14 atoms, 63 k-points, 504-point k-mesh for the density of states): 50 s on 4 vCPUs (Intel Xeon Platinum 8259CL).", "r²SCAN+rVV10+SOC single point with density of states (14 atoms, 63 k-points, 504-point k-mesh for the density of states): 4 s on one H100 GPU.", "Together these used 54 vCPU-minutes and 8 s of an H100."]}}